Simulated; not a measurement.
{"material": "amorphous Al₅₆Si₄₄ oxynitride with 29% N", "nominal_atomic_percent": {"Al": 22.38, "N": 17.41, "O": 42.62, "Si": 17.58}, "how_its_cells_were_made": "The learned potential PET-MAD-S 1.6 cooled 6 melts of about 100 atoms (starting temperature 3600 to 4000 K) at 79 to 89 K/ps, with its pressure corrected to DFT's, to 45% of their starting temperature, and then to 300 K in a few ps. VASP, in r²SCAN+rVV10 without spin, then relaxed each glass's atoms and volume at 0 K. Springs kept the hot anions from pairing. So fast a quench leaves more disorder than a real glass has, and the composition may really crystallise or unmix.", "cell": "Number 1 of 6. One cell's values scatter about the glass's.", "atoms_in_the_cell": {"Al": 23, "N": 17, "O": 43, "Si": 17}, "structure": {"method": "A learned potential's quench, last relaxed in r²SCAN+rVV10 by our DFT code.", "cubic_cell_side_angstrom": 10.576, "positions_angstrom": {"Al": [[4.35, 3.44, 3.88], [5.02, 0.52, 2.69], [8.85, 3.05, 0.69], [3.88, 0.84, 5.56], [0.1, 5.19, 7.71], [0.63, 7.91, 9.52], [7.93, 3.49, 8.25], [8.21, 6.22, 6.39], [0.71, 10.56, 2.65], [0.39, 2.88, 8.98], [2.89, 4.76, 7.74], [5.91, 5.32, 8.26], [10.07, 8.53, 7.27], [7.02, 1.33, 9.57], [1.14, 2.13, 1.14], [6.46, 9.51, 4.23], [9.44, 0.52, 7.81], [8.61, 4.14, 4.93], [6.54, 4.98, 0.77], [5.53, 7.61, 10.26], [0.87, 0.35, 5.67], [7.51, 8.9, 6.94], [7.16, 2.3, 3.41]], "N": [[4.63, 10.16, 4.33], [0.49, 1.19, 8.32], [5.31, 1.51, 6.5], [2.14, 6.25, 2.18], [4.31, 5.92, 7.65], [7.92, 0.12, 0.07], [7.87, 1.54, 7.75], [5.79, 7.78, 4.28], [1.36, 4.33, 4.12], [5.2, 1.42, 9.34], [8.29, 1.99, 2.06], [9.41, 9.93, 2.38], [6.77, 5.78, 2.44], [8.66, 9.38, 8.35], [7.75, 2.52, 5.13], [9.78, 5.18, 5.97], [5.41, 2.17, 3.29]], "O": [[3.07, 2.33, 4.72], [2.88, 0.14, 9.38], [4.85, 5.06, 4.3], [3.5, 3.1, 7.77], [6.81, 10.4, 2.73], [6.06, 5.89, 9.93], [6.35, 7.62, 7.13], [1.95, 7.23, 10.27], [1.28, 0.4, 1.07], [4.71, 8.35, 8.91], [4.34, 7.36, 0.93], [3.04, 8.05, 3.81], [7.64, 5.29, 7.75], [5.43, 3.64, 0.79], [1.03, 9.14, 8.29], [1.4, 4.35, 8.71], [9.82, 8.49, 0.07], [10.1, 10.12, 6.4], [2.44, 0.26, 6.68], [1.65, 5.47, 6.56], [1.37, 10.23, 4.22], [0.76, 6.92, 4.45], [7.19, 10.25, 5.75], [8.77, 7.86, 6.21], [0.99, 1.91, 2.97], [0.88, 8.51, 2.27], [7.69, 2.94, 9.95], [0.54, 2.07, 5.54], [9.28, 7.02, 2.22], [10.42, 6.95, 8.22], [1.06, 3.92, 1.35], [9.65, 3.81, 8.28], [9.13, 4.56, 3.32], [6.05, 3.57, 8.05], [3.92, 8.35, 6.29], [7.17, 8.16, 10.5], [10.35, 2.47, 0.01], [3.34, 3.84, 2.41], [8.42, 4.81, 0.85], [3.32, 5.05, 0.09], [7.31, 5.56, 5.03], [4.41, 0.21, 1.11], [3.06, 2.35, 0.28]], "Si": [[8.46, 5.61, 2.32], [1.82, 4.65, 2.51], [2.98, 6.55, 0.69], [4.7, 7.56, 7.5], [7.01, 1.42, 6.24], [9.87, 8.45, 1.79], [0.72, 5.48, 5.21], [8.17, 0.34, 1.76], [3.93, 0.92, 10.33], [3.86, 3.71, 0.81], [4.27, 8.5, 4.7], [8.28, 9.18, 10.0], [6.08, 6.08, 3.98], [4.91, 2.37, 7.92], [1.75, 0.1, 8.25], [1.44, 2.63, 4.36], [1.7, 7.47, 3.24]]}}, "density": {"method": "The volume that VASP's r²SCAN+rVV10 gave after the learned potential's quench.", "known_error": "It was 4% from the measured density (root mean square) in 45 oxide glasses and dense films.", "g_per_cm3": 2.84}, "thermal_conductivity": {"method": "Calculated by the harmonic theory of Allen and Feldman, in r²SCAN+rVV10 without spin, by our plane-wave PAW DFT code. That relaxed the cell's atoms again at its volume, to 0.003 eV/Å, and found its force constants by perturbation theory, at 500 eV and Γ. They were interpolated to 4×4×4 wavevectors, with the long-ranged forces of the Born charges. A mode's diffusivity sums its couplings to the others by the heat flux, and we gave that sum's delta function a Gaussian's standard deviation of 1.6 meV, which is four spacings of the lower half of the modes. The modes have Bose–Einstein statistics, and the structure is frozen at every temperature. Anharmonicity, the long free paths of sound waves, any electrons' heat and a film's interfaces are left out.", "known_error": "It usually reads low, and it failed its check on films. For about 55 bulk oxide glasses at room temperature, it gave a median 0.8 of the measured value, and 0.65 to 1.1 for eight in ten. About a quarter of those were measured as diffusivities, which we multiplied by our own heat capacities. For 19 oxide and nitride films the median was 0.8 too, but that range was 0.5 to 1.6, and it predicted the changes between one laboratory's films no better than assuming none. In–Zn and In–Ga–Zn oxides read 0.45 to 0.75, and no oxide of Hf or Zr could be checked. Other temperatures are nearly unchecked, and the cold values can be much lower still, as Si₃N₄'s was at 100 K.", "at_300_k_w_per_m_k": 1.2, "along_x_y_and_z_at_300_k_w_per_m_k": [1.14, 1.3, 1.16], "by_temperature_w_per_m_k": {"100 K": 0.478, "150 K": 0.744, "200 K": 0.945, "250 K": 1.09, "300 K": 1.2, "400 K": 1.35, "500 K": 1.43, "600 K": 1.49}}, "dielectric_response": {"method": "Perturbation theory in r²SCAN+rVV10 by our DFT code, on a shifted 2×2×2 mesh, with the ions' part from the harmonic modes at Γ. One soft mode can dominate that part in a cell.", "known_error": "These weren't themselves checked against measurements. In 356 oxide cells both constants were a median 2% above those of a method in VASP, whose static constant erred by about 25% against measured oxides. That one was 1.6 to 1.8 times too high for five of nine films with much La or Zr, and only 0.4 to 0.6 of the four highest measured constants, those of Nb₂O₅, SrTa₂O₆, LaLuO₃ and a bismuth borate.", "electronic_dielectric_constant": 2.95, "static_dielectric_constant": 6.89, "mean_born_charges_e": {"Al": 2.7, "N": -2.17, "O": -1.85, "Si": 3.2}}, "run_times": ["r²SCAN+rVV10 relaxation, perturbation theory with a field and Allen–Feldman sums in our DFT code (100 atoms): 342 s on 16 vCPUs (AMD EPYC)."]}